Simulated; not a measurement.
{"formula": "TaCoAl2", "space_group": "P4/mmm", "property": "Bader charges", "method": {"name": "r²SCAN, with Bader's analysis of the density", "program": "our DFT code", "known_error": "In our tests on over 100 crystals, our DFT code's and VASP's mean charges of an element differed by 0.01 e in the median, and by about 0.3 e at most, in perchlorates, where our DFT code's match a calculation with all the electrons."}, "notes": ["A Bader charge is not an oxidation state: in a salt it's usually smaller, and in an alloy it also counts how the atoms share the space.", "Our own script averages the atoms' charges, and gives any maximum of the density on a bond between two like atoms of a non-metal or metalloid to those atoms.", "Electrons between the atoms, as in an electride, count as an atom's unless the density has a maximum there.", "The values leave out spin–orbit coupling.", "The remaining notes are on the crystal's structure and ground state.", "r²SCAN puts the magnetic metals Cr, Fe and Co too low in energy beside many of their compounds, so one that has been made can seem unstable, most of all where that element is among its competing phases.", "r²SCAN can give a metal moments that are too large, or that the real one lacks, and can choose the wrong order."], "structure": {"cell": {"a": 2.856, "c": 6.809}, "sites": [["Ta", "1a", 0, 0, 0], ["Co", "1b", 0, 0, 0.5], ["Al", "2h", 0.5, 0.5, 0.2979]], "relaxed_in": "r²SCAN", "starting_structure": "a calculated one from the Alexandria database"}, "values": {"mean_charges_e": {"Ta": -0.23, "Co": -2.4, "Al": 1.32}, "mean_basin_volumes_Å3": {"Ta": 19.6, "Co": 19.6, "Al": 8.2}}, "ground_state": {"method": "r²SCAN", "program": "our DFT code", "energy_above_hull_meV_per_atom": 42, "magnetic_order": "antiferromagnetic"}, "run_times": {"this_property": ["Our DFT code, r²SCAN single point with Bader charges (8 atoms, 2,304 k-points, spin-polarised): 41 s on 16 vCPUs (AMD EPYC)."]}}